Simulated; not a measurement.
{"formula": "MnAl2Te4", "space_group": "I-42m", "property": "magnetocrystalline anisotropy and orbital moments", "method": {"name": "r²SCAN with spin–orbit coupling, in the projected form, by second variation", "program": "dft", "known_error": "On insulators with first-row d³ or high-spin d⁵ ions in our tests, it missed the measured anisotropy by up to 0.35 meV per magnetic atom. On eight of those in the DFT code, second variation missed by up to 0.13 meV, which was half of that crystal's measured value, and gave the wrong sign for one with a tiny anisotropy. r²SCAN has no unique form for spins that can tilt. On 60 random magnets with small cells, in the DFT code but with older PAW data and coarser k-meshes, the spin–orbit part in its multicollinear form, which we trust less, differed from the projected form's by a median of 21%, and had the other sign for 6. In the projected form, second variation came within 10% of self-consistent runs for 56 of the 58 of those that had both."}, "notes": ["These values belong to the calculated collinear order, which may well not be the real one, and another order would have others.", "In the calculated order, spins are opposed in half of the Mn–Mn pairs at 5.93 Å and in half at 7.50 Å. The real crystal's pattern can be another.", "The anisotropy is for 0 K, and includes the dipolar energy. We haven't tested the orbital moments against measurements.", "The remaining notes are on the crystal's structure and ground state.", "A real form can lie above another if it is made at high pressure or temperature. DFT can also misrank two forms, as r²SCAN puts rutile above anatase, and hcp Co above bcc.", "Without a U, the gap in r²SCAN+rVV10 of a compound with moments on an open d shell can be several times too narrow.", "With spin–orbit coupling a gap in r²SCAN+rVV10 is usually too narrow, so it needn't be nearer the real one than the gap without.", "r²SCAN+rVV10 can choose the wrong magnetic order, or give one to a crystal that really has none."], "caution": "The crystal's structure or ground state is in some doubt; see the notes after the results.", "structure": {"cell": {"a": 5.929, "c": 12.43}, "sites": [["Mn", "2a", 0, 0, 0], ["Al", "4d", 0, 0.5, 0.25], ["Te", "8i", 0.2305, 0.2305, 0.3784]], "relaxed_in": "r²SCAN+rVV10", "starting_structure": "a calculated one from the Materials Project"}, "values": {"anisotropy_constant_MJ_per_m3": 0.017, "anisotropy_energy_meV_per_magnetic_atom": 0.023, "easy_axis": "a", "hard_axis": "[0 1 −3]", "direction_is_clear_of_the_known_error": false, "orbital_moments_μB": {"spins along a": {"Mn": 0.03}, "spins along [0 1 0.07]": {"Mn": 0.03}}}, "ground_state": {"method": "r²SCAN+rVV10", "program": "dft", "energy_above_hull_meV_per_atom": 10, "magnetic_order": "antiferromagnetic"}, "notes_on_the_results": {"notes": ["Spin–orbit coupling is added to the collinear state by second variation. In r²SCAN the spin moments within atomic spheres are Mn ±4.36 μB. Without spin–orbit coupling, and on a rough k-mesh, the gap is about 1.4 eV.", "The easiest direction comes out as a. Spins along [0 1 0.07] cost 0.0233 meV per magnetic atom more, and along [0 1 −3], the hardest, 0.2606. The barrier between the first two is K = 0.0171 MJ/m³, to within about 0.0009 from the k-points and their smearing. K is less than semilocal functionals usually miss by in an insulator, so which direction is easier isn't settled. The order has less symmetry than the crystal, and this is for the domain whose spins are reversed by the shortest step along b and kept by that along a.", "In meV per magnetic atom, the energy along [0 1 0.07] less that along a is made of −0.0064 from spin–orbit coupling in second variation and +0.0297 from the dipolar fields between the atoms (without a sample's shape). Half the change in each element's spin–orbit energy is Mn +0.0006, Al −0.0001, Te −0.0076. That splits what two elements cause together equally between them, and would add up to the first part if second order were exact.", "Orbital moments are means over a site's atoms, projected on orthogonalised (Löwdin) atomic orbitals, in second variation, and positive where parallel to the atom's spin.", "The dipolar part is summed over the spin density of the run without spin–orbit coupling. It leaves out each atom's field on itself, taking an atom to be all the points that lie nearest to it.", "In its projected form, r²SCAN sees the spin density only along the direction that is being tested, so a tilt of the spins away from that direction has no exchange field.", "The finest k-mesh has 192 points, with a smearing of 0.05 eV. The directions are compared by their free energies at that smearing. The PAW data and the cutoff, of 528 eV, are the defaults of the DFT code.", "The remaining notes are on the crystal's structure and ground state.", "The crystal lies 10 meV per atom above another structure of this formula, one built by analogy with a form of MnIn₂Te₄, in space group I-4."]}, "run_times": {"this_property": ["r²SCAN single point (14 atoms, 24 k-points, spin-polarised): 23 s on 4 vCPUs (Intel Xeon).", "NumPy and SciPy, dipolar sum over the spin density: 17 s on 4 vCPUs (Intel Xeon).", "r²SCAN single point with force-theorem magnetic anisotropy, continued from the converged state, 2 runs (14 atoms, 24 k-points, spin-polarised): 84 s and 4.2 min (192-point k-mesh for the non-self-consistent bands) on 4 vCPUs (Intel Xeon).", "Together these used 25 vCPU-minutes."]}}